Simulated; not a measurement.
{"formula": "CeAgPa2O8", "space_group": "F222", "property": "magnetic ground state among collinear orders", "method": {"name": "r²SCAN", "program": "dft", "known_error": "On insulators without a U in our tests, it told rightly whether a magnet has a net moment or is an antiferromagnet in 124 of 135, missed measured ordered moments by 0.4 μB on average, and gave an order to 9 of 22 that really have none. Its competing phases and elements may have used any of our builds. Put on one zero, their energies agreed within 0.13 meV per atom in nine of ten, but about one magnetic run in fifty ended in another state."}, "notes": ["The moments are spins alone, and a site's is that within a sphere whose radius is about 0.4 of its atom's shortest bond.", "A label such as O2 counts that element's sites, in the structure's order.", "The values with spin–orbit coupling rest on a further run, with no atom moved and the spins started along c. All the others leave it out.", "Few compounds of Pa have been made, so a missing competing phase is likelier than usual."], "caution": "Some of these results are doubtful; see the notes after them.", "structure": {"cell": {"a": 7.486, "b": 7.852, "c": 10.748}, "sites": [["Ag", "4a", 0, 0, 0], ["Ce", "4c", 0.25, 0.25, 0.25], ["Pa", "4b", 0, 0, 0.5], ["Pa", "4d", 0.25, 0.25, 0.75], ["O", "16k", 0.0029, 0.2129, 0.6321], ["O", "16k", 0.2328, 0.0065, 0.8737]], "relaxed_in": "r²SCAN", "starting_structure": "a calculated one from the Alexandria database"}, "values": {"magnetic_order": "antiferromagnetic", "kind_of_order_is_decided_in_this_method": true, "net_moment_μB_per_formula_unit": 0.0, "site_moments_μB": {"Ag": [0.44, -0.44], "O2": [0.12, -0.12]}, "with_spin_orbit": {"sizes_of_spin_moments_μB": {"Ag": 0.43}}, "without_it_on_the_same_k_points": {"sizes_of_spin_moments_μB": {"Ag": 0.44}}, "list_of_orders_from_another_structure_or_filling": [{"order": "the ground state's order (spins opposed in half of the Ag–Ag pairs at 5.42 Å and half at 6.55 Å)", "energy_meV_per_magnetic_atom": -5.9}, {"order": "spins opposed in all of the Ag–Ag pairs at 5.42 Å and none at 6.55 Å", "energy_meV_per_magnetic_atom": -5.5}, {"order": "spins opposed in all of the Ag–Ag pairs at 5.42 Å and all at 6.55 Å", "energy_meV_per_magnetic_atom": -4.8}, {"order": "parallel spins", "energy_meV_per_magnetic_atom": 0}]}, "ground_state": {"method": "r²SCAN", "program": "dft", "energy_above_hull_meV_per_atom": 19}, "notes_on_the_results": {"notes": ["By their coarse meshes of k-points, the list's energies can be several meV off.", "The runs in the list of orders had another structure, spin state or filling of the orbitals than the ground state, so their energies don't measure the coupling of its spins.", "The crystal's relaxation began in space group I-4m2 with 12 atoms in the primitive cell, and didn't keep that symmetry.", "Spins are opposed in half of the Ag–Ag pairs at 5.42 Å and in half at 6.55 Å. The spins form alternating (1 1 −1) layers, 4.8 Å apart. In the usual tetragonal axes of the undistorted crystal, they are (101) layers.", "This is the lowest state found from 13 collinear starts. The list's distances and energies, per Ag, are from rougher runs with fewer k-points, on one structure close to the final one. With the two compared states relaxed and with the full k-points, this state lies 5.8 meV per Ag below parallel spins. The list leaves out further states, from +0.5 up.", "The starting structure's symmetry leaves electrons in a partly filled degenerate level, so strains that split it were tried too, and led to this state.", "Parallel spins gain 342 meV per Ag on leaving the crystal's symmetry, under which the electrons share a degenerate level's orbitals equally. That comes from filling some of those orbitals rather than others, together with the distortion, and mostly from the filling if the atoms hardly move. The comparison of the orders allows for it.", "Without a U, the gap in r²SCAN of a compound with moments on an open d shell can be several times too narrow."]}}